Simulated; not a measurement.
{"formula": "Cd4SeF6", "space_group": "R-3m", "property": "refractive index and optical absorption", "method": {"name": "r²SCAN by independent particles, moved to HSE06's gap, without excitons, local fields, phonons or spin–orbit coupling", "program": "dft", "known_error": "In our tests on 54 crystals with direct gaps over 1.2 eV, it missed the refractive index measured below the gap by 3% on average, while Abbe numbers were about a quarter too high, and absorption near the edge was often only half the measured."}, "notes": ["The onsets share the error of HSE06's gap. In our tests on 150 semiconductors to which it gave 1 to 4 eV, HSE06 missed the measured gap by 0.3 eV on average, and was up to about 1 eV too narrow in ionic ones."], "caution": "Some of these results are doubtful; see the notes after them.", "values": {"refractive_index_at_long_wavelengths": 2.04, "electronic_permittivity": 4.16, "refractive_index_at_589_nm": 2.04, "refractive_index_at_589_nm_by_polarisation": {"across c": 2.08, "along c": 1.97}, "birefringence_at_long_wavelengths": 0.195, "birefringence_at_589_nm": 0.115, "abbe_number": null, "onset_of_direct_absorption_at_1_per_μm_eV": 1.31, "onset_above_band_gap_eV": 0.02, "onset_of_direct_absorption_at_10_per_μm_eV": 3.27, "direct_absorption_at_589_nm_per_μm": 2.2, "efficiency_of_an_ideal_solar_cell_0.5_μm_thick_by_direct_absorption_percent": 29.8}, "structure": {"cell": {"a": 3.891, "c": 37.386}, "sites": [["Cd", "6c", 0, 0, 0.2071], ["Cd", "6c", 0, 0, 0.3773], ["Se", "3a", 0, 0, 0], ["F", "6c", 0, 0, 0.1459], ["F", "6c", 0, 0, 0.2677], ["F", "6c", 0, 0, 0.4389]], "relaxed_in": "r²SCAN", "starting_structure": "a calculated one from the Alexandria database"}, "ground_state": {"method": "r²SCAN", "program": "dft", "energy_above_hull_meV_per_atom": 34, "magnetic_order": "none"}, "notes_on_the_results": {"notes": ["Every transition is moved up by 0.60 eV, which makes the least direct gap 1.29 eV, as in HSE06. That is also its band gap.", "The transition across r²SCAN's least direct gap, at Γ, is allowed: its Kane energy 2|p|²/m is 1.46 eV, as a mean over polarisations (2.2 across c and 0.00 along c). That is summed over the 2 transitions within about 0.03 eV of the lowest.", "Some polarisation reaches 1 per μm at 1.30 eV, and at 4.22 eV all of them do, a spread of 2.92 eV. By axis, it is first reached at 1.30 eV across c and 4.22 eV along c.", "Up to 8 eV, the mean ε₂, smoothed by 0.1 eV, has peaks of 0.69 at 1.6 eV, 2.9 at 5.2 eV and 3.9 at 7.5 eV.", "Light of 589 nm lies above the direct gap, so the index there is the real part of a complex one, which we haven't tested and which can change fast with the wavelength. The mean index rises by 0.0568 from 656 to 486 nm, for an Abbe number of 18.3, which doesn't count, since the crystal absorbs at or near those wavelengths.", "Sunlight (AM1.5G) offers 36.1 mA/cm² above the band gap of 1.29 eV, of which a film 500 nm thick on a mirror, with no reflection at its front, absorbs 32.7. With only the radiative loss of a perfect absorber with that gap, a film's efficiency would be 29.8%.", "Spin–orbit coupling, which is left out, narrows the least direct gap by 0.15 eV, and may move the onsets by as much. The absorption at 589 nm could then be much stronger.", "The remaining notes are on the crystal's structure and ground state.", "Learned potentials relaxed some other structures of this formula and put them higher, and DFT didn't calculate them, so one may still be lower.", "At its size, the gap in r²SCAN is typically 20 to 40% too narrow, by our tests, and can be under half the real one."]}, "run_times": {"this_property": ["HSE06 single point (11 atoms, 98 k-points): 24 s on 16 vCPUs (Intel Xeon).", "r²SCAN single point with independent-particle optics (11 atoms, 256 k-points, 104 bands, k·p interpolation between the k-points): 50 s on 4 vCPUs (Intel Xeon).", "r²SCAN single point with independent-particle optics (11 atoms, 256 k-points, 1 k-point for the optics, 15 empty bands): 23 s on 4 vCPUs (Intel Xeon).", "Together these used 11 vCPU-minutes."]}}